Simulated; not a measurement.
{"series": "Loss of F from TiFₙ(OH)₄₋ₙ as a radical, in the gas", "what_changes": "the number of F ligands, n", "about": "These values are gathered from the members' own records, and the series may have further members that aren't given here. A pair of members is compared in the methods that have both. The methods disagree on it if two put it in opposite orders, each by more than any stated margin, and it's otherwise too close to tell if one is within that margin. Signs are counted likewise. A percentage is null where the mean size is within the margin. Agreement between methods doesn't show that they're right.", "quantities": [{"quantity": "the reaction's enthalpy at 298 K, in kJ/mol", "methods_and_checks": ["Single points, in Gaussian bases, on PBE0-D3(BJ) structures, with shared vibrational and spin–orbit terms. CCSD(T) is in a triple-zeta basis, with MP2's correction to quadruple zeta. A member may never have been made. The check that follows covers only the members that are marked as within it. On 30 measured transition metals' bond enthalpies (nearly all to F, Cl or methyl, and none of them to Zr or Hf), ωB97M-V is off by a mean of 18 kJ/mol (4.8%), and passes the marks that were set beforehand."], "members": [{"member": "TiF(OH)3", "note": "It's within the check.", "ωB97M-V": 549.0, "PBE0-D3(BJ)": 550.7, "r²SCAN-D4": 587.1, "ωB97M(2)": 558.5, "CCSD(T)": 560.3}, {"member": "TiF2(OH)2", "note": "It's within the check.", "ωB97M-V": 545.2, "PBE0-D3(BJ)": 547.1, "r²SCAN-D4": 585.1, "ωB97M(2)": 554.7, "CCSD(T)": 555.4}, {"member": "TiF3(OH)", "note": "It's within the check.", "ωB97M-V": 543.2, "PBE0-D3(BJ)": 545.0, "r²SCAN-D4": 584.5, "ωB97M(2)": 553.4, "CCSD(T)": 553.3}, {"member": "TiF4", "note": "It's within the check.", "ωB97M-V": 541.7, "PBE0-D3(BJ)": 543.2, "r²SCAN-D4": 584.0, "ωB97M(2)": 553.0, "CCSD(T)": 552.2}], "agreement": {"margin": 4.0, "all methods": {"on_each_member's_sign": {"agree": 4, "disagree": 0}, "on_each_pair's_order": {"agree": 0, "disagree": 0, "too_close_to_tell": 6}}, "PBE0-D3(BJ) against ωB97M-V": {"on_each_member's_sign": {"agree": 4, "disagree": 0}, "on_each_pair's_order": {"agree": 2, "disagree": 0, "too_close_to_tell": 4}, "mean_difference": 1.72, "mean_absolute_difference_as_percent_of_the_mean_size": 0.3, "mean_absolute_difference_in_changes_between_members_as_percent_of_their_mean_size": null}, "r²SCAN-D4 against ωB97M-V": {"on_each_member's_sign": {"agree": 4, "disagree": 0}, "on_each_pair's_order": {"agree": 0, "disagree": 0, "too_close_to_tell": 6}, "mean_difference": 40.4, "mean_absolute_difference_as_percent_of_the_mean_size": 7.4, "mean_absolute_difference_in_changes_between_members_as_percent_of_their_mean_size": null}, "ωB97M(2) against ωB97M-V": {"on_each_member's_sign": {"agree": 4, "disagree": 0}, "on_each_pair's_order": {"agree": 2, "disagree": 0, "too_close_to_tell": 4}, "mean_difference": 10.1, "mean_absolute_difference_as_percent_of_the_mean_size": 1.9, "mean_absolute_difference_in_changes_between_members_as_percent_of_their_mean_size": null}, "CCSD(T) against ωB97M-V": {"on_each_member's_sign": {"agree": 4, "disagree": 0}, "on_each_pair's_order": {"agree": 2, "disagree": 0, "too_close_to_tell": 4}, "mean_difference": 10.5, "mean_absolute_difference_as_percent_of_the_mean_size": 1.9, "mean_absolute_difference_in_changes_between_members_as_percent_of_their_mean_size": null}}}, {"quantity": "the length of the bond that breaks, in Å", "methods_and_checks": ["Relaxed in PBE0-D3(BJ), in the DFT code. On 33 measured gas-phase bond lengths, PBE0-D3(BJ) is off by a mean of 0.009 Å (0.5%), and passes the marks that were set beforehand."], "members": [{"member": "TiF(OH)3", "PBE0-D3(BJ)": 1.77}, {"member": "TiF2(OH)2", "PBE0-D3(BJ)": 1.761}, {"member": "TiF3(OH)", "PBE0-D3(BJ)": 1.751}, {"member": "TiF4", "PBE0-D3(BJ)": 1.741}]}]}